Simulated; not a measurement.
{"formula": "BiUVO6", "space_group": "P-31c", "property": "magnetic ground state among collinear orders", "method": {"name": "r²SCAN+U (U = 1 eV on uranium and 1 eV on V)", "program": "dft", "known_error": "On oxides and halides with a U in our tests, it told rightly whether a magnet has a net moment or is an antiferromagnet in 158 of 184, missed measured ordered moments by 0.3 μB on average, and gave an order to 10 of 11 that really have none."}, "notes": ["The moments are spins alone, and a site's is that within a sphere whose radius is about 0.4 of its atom's shortest bond.", "The values with spin–orbit coupling rest on a further run, with no atom moved and the spins started along c. All the others leave it out.", "In our tests on oxides, the gap in r²SCAN with a U missed measured ones by 0.5 eV on average, and was about as often too wide as too narrow.", "With spin–orbit coupling a gap in r²SCAN+U is usually too narrow, so it needn't be nearer the real one than the gap without."], "caution": "Some of these results are doubtful; see the notes after them.", "structure": {"cell": {"a": 5.414, "c": 9.896}, "sites": [["Bi", "2b", 0, 0, 0], ["U", "2c", "1/3", "2/3", 0.25], ["V", "2d", "2/3", "1/3", 0.25], ["O", "12i", 0.0099, 0.3624, 0.6402]], "relaxed_in": "r²SCAN+U (U = 1 eV on uranium and 1 eV on V)", "starting_structure": "a calculated one from the Alexandria database"}, "values": {"magnetic_order": "antiferromagnetic", "kind_of_order_is_decided_in_this_method": false, "net_moment_μB_per_formula_unit": 0.0, "site_moments_μB": {"U": [0.1, -0.1], "V": [1.46, -1.46]}, "with_spin_orbit": {"sizes_of_spin_moments_μB": {"V": 1.45}}, "without_it_on_the_same_k_points": {"sizes_of_spin_moments_μB": {"V": 1.46}}, "list_of_orders": [{"order": "the ground state's order (spins opposed in none of the V–V pairs at 5.41 Å and all at 5.85 Å)", "energy_meV_per_magnetic_atom": -0.3}, {"order": "spins opposed in none of the V–V pairs at 5.41 Å and half at 5.85 Å", "energy_meV_per_magnetic_atom": -0.1}, {"order": "parallel spins", "energy_meV_per_magnetic_atom": 0}, {"order": "spins opposed in 2/3 of the V–V pairs at 5.41 Å and 1/3 at 5.85 Å", "energy_meV_per_magnetic_atom": 2.8}]}, "ground_state": {"method": "r²SCAN+U", "program": "dft", "energy_above_hull_meV_per_atom": 108}, "notes_on_the_results": {"notes": ["By their coarse meshes of k-points, the list's energies can be several meV off.", "The magnetic order is undecided, since the lowest states are too close to rank with confidence. One of them has a net moment of 2.0 μB per formula unit, and the values are for another. Spins are parallel out to 5.41 Å, and opposed in all of the V–V pairs at 5.85 Å and in all at 7.97 Å. The spins form alternating (001) layers, 4.9 Å apart.", "This is the lowest state found from seven collinear starts. The list's distances and energies, per V, are from rougher runs with fewer k-points, on the structure relaxed from parallel spins. With the full k-points, and relaxed only where that promised a gain, this state lies 0.3 meV per V below parallel spins. Relaxing this order promised next to no gain, so its structure is the one to which the parallel start relaxed. The gap depends on the order: in r²SCAN+U and on the same k-points, another state, with a net moment of 2.0 μB per formula unit, has a gap that is 0.12 eV narrower. In the rougher runs, an opposed order at +2.8 meV per V has a gap in r²SCAN+U that is 0.19 eV wider than parallel spins'. The list leaves out further states, from +3.6 up.", "The electrons with a U may settle in several states, and this is the lowest that a search found in this cell. A run that starts from free atoms' orbitals, with high parallel spins, ends instead in a metal. That lies 33 meV per atom above the lowest state that a search of the orbitals finds, with both on a starting guess that a learned potential had relaxed and DFT hadn't."]}}